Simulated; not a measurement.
{"formula": "TiNb2Bi", "space_group": "Cmcm", "property": "magnetic ground state among collinear orders", "method": {"name": "r²SCAN", "program": "dft", "known_error": "On metals with no moment on V to Ni or in an f shell in our tests, it told rightly whether a magnet has a net moment or is an antiferromagnet in 4 of 7, gave moments to 7 of 18 that have no magnetic order, and made weak magnets' moments several times too large. Its competing phases and elements may have used any of our builds. Put on one zero, their energies agreed within 0.13 meV per atom in nine of ten, but about one magnetic run in fifty ended in another state."}, "notes": ["The moments are spins alone, and a site's is that within a sphere whose radius is about 0.4 of its atom's shortest bond.", "A label such as Nb2 counts that element's sites, in the structure's order.", "The values with spin–orbit coupling rest on a further run, with no atom moved and the spins started along c. All the others leave it out."], "caution": "Some of these results are doubtful; see the notes after them.", "values": {"magnetic_order": "antiferromagnetic", "kind_of_order_is_decided_in_this_method": true, "net_moment_μB_per_formula_unit": 0.0, "site_moments_μB": {"Ti": [0.82, -0.82], "Nb2": [0.05, -0.05]}, "with_spin_orbit": {"sizes_of_spin_moments_μB": {"Ti": 0.84}}, "without_it_on_the_same_k_points": {"sizes_of_spin_moments_μB": {"Ti": 0.82}}, "list_of_orders": [{"order": "the ground state's order (spins opposed in all of the Ti–Ti pairs at 3.59 Å, half at 4.13 Å, none at 4.63 Å and none at 7.07 Å)", "energy_meV_per_magnetic_atom": -15.6}, {"order": "spins opposed in all of the Ti–Ti pairs at 3.59 Å, half at 4.13 Å, none at 4.63 Å and all at 7.07 Å (0.6 μB on Ti)", "energy_meV_per_magnetic_atom": -9.9}, {"order": "spins opposed in all of the Ti–Ti pairs at 3.59 Å, half at 4.13 Å, all at 4.63 Å and half at 7.07 Å (0.6 μB on Ti)", "energy_meV_per_magnetic_atom": -9.4}, {"order": "spins opposed in none of the Ti–Ti pairs at 3.59 Å, all at 4.13 Å, none at 4.63 Å and all at 7.07 Å (0.4 μB on Ti)", "energy_meV_per_magnetic_atom": -9.0}, {"order": "no moments", "energy_meV_per_magnetic_atom": 0}]}, "structure": {"cell": {"a": 3.604, "b": 19.33, "c": 4.608}, "sites": [["Ti", "4c", 0, 0.1749, 0.25], ["Nb", "4c", 0, 0.563, 0.25], ["Nb", "4c", 0, 0.9479, 0.25], ["Bi", "4c", 0, 0.3267, 0.25]], "relaxed_in": "r²SCAN", "starting_structure": "a calculated one from the Alexandria database"}, "ground_state": {"method": "r²SCAN", "program": "dft", "energy_above_hull_meV_per_atom": 19}, "notes_on_the_results": {"notes": ["By their coarse meshes of k-points, the list's energies can be several meV off.", "Spins are opposed in all of the Ti–Ti pairs at 3.60 Å and in half at 4.12 Å. The spins form (110) layers 1.2 to 2.3 Å apart, two up and two down. Only some starts reach its moments, and DFT often gives such a metal moments that the real one lacks, so this one's may not be real.", "This is the lowest state found from 11 collinear starts. The list's distances and energies, per Ti, are from rougher runs with fewer k-points, on the structure relaxed from parallel spins. With the two compared states relaxed and with the full k-points, this state lies 17.3 meV per Ti below the state without moments. The list leaves out further states, from −8.1 up.", "In its magnetic order, a distortion strains the crystal by up to 0.3% and shifts atoms by up to 0.03 Å, which is averaged out in the structure that is given."]}}